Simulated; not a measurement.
{"formula": "Sc6MnGa2", "space_group": "P-62m", "property": "optical response and colour of a metal", "method": {"name": "r²SCAN", "program": "dft", "known_error": "In our tests on 21 metals, its reflectance near 633 nm missed the measured one by 4 percentage points in the median, but by 19 to 28 in copper, TiN and AuAl₂, and in an earlier test by 38 in VN."}, "notes": ["The spectrum is that of independent particles, without local fields or spin–orbit coupling. The free electrons' damping isn't calculated, but taken as 0.1 eV. The transitions between bands are smeared by 0.1 eV, and their lifetimes, which would smooth peaks and dips, are left out.", "A reflectance is a flat surface's at normal incidence, and the colour is that of its mirror reflection in daylight. They and ε are means over polarisations. The film is free-standing and has that mean ε, and the sunlight is AM1.5G. The sphere is far smaller than the wavelength, and a value for a range is a mean over photon energy. The dip is the lowest clear local minimum from 390 to 750 nm, and its place is only rough.", "The lowest plasmon is taken as the first energy at which ε₁ rises through zero with an ε₂ under 2, or under 5 if that zero is sharp. The strongest peak of energy loss can lie far higher. Over 8 eV ε₁ often grazes zero, so the plasmon can be many eV wide, and another zero could have counted. Its energy hasn't been tested against measurement.", "The remaining notes are on the crystal's structure and ground state.", "r²SCAN can give a metal moments that are too large, or that the real one lacks, and can choose the wrong order."], "caution": "Some of these results are doubtful; see the notes after them.", "structure": {"cell": {"a": 7.847, "c": 3.567}, "sites": [["Sc", "3f", 0.3972, 0, 0], ["Sc", "3g", 0.7383, 0, 0.5], ["Mn", "1a", 0, 0, 0], ["Ga", "2d", "1/3", "2/3", 0.5]], "relaxed_in": "r²SCAN", "starting_structure": "a calculated one from the Alexandria database"}, "values": {"unscreened_plasma_energy_of_free_electrons_eV": 2.69, "least_unscreened_plasma_energy_over_polarisations_eV": 1.18, "polarisation_of_plasmon_and_onset": "along c", "lowest_plasmon_eV": 13.85, "interband_onset_eV": null, "reflectance_percent": {"450 nm": 43, "550 nm": 42, "633 nm": 45, "650 nm": 47}, "permittivity_at_633_nm": {"ε1": -0.08, "ε2": 12}, "dip_in_reflectance": {"wavelength_nm": 570, "reflectance_percent": 41}, "interband_ε2": {"0.5 eV": 33, "0.75 eV": 32, "1 eV": 36, "1.25 eV": 25, "1.5 eV": 19, "2 eV": 12, "3 eV": 12, "5 eV": 5.6}, "plasmonic_quality_−ε1/ε2_at_633_nm": 0.01, "colour_CIELAB": {"L*": 71, "a*": 3, "b*": -1, "C*": 3}, "sunlight_absorbed_by_an_opaque_piece_percent": 48, "daylight_through_a_10_nm_film_percent": 36, "width_of_hyperbolic_range_eV": 0.0, "absorption_of_a_small_sphere_in_water_um2_per_um3": {"400 to 700 nm": 19, "700 to 1350 nm": 6.7}, "mean_interband_ε2_from_800_to_2500_nm": 29}, "ground_state": {"method": "r²SCAN", "program": "dft", "energy_above_hull_meV_per_atom": 34, "magnetic_order": "ferrimagnetic"}, "notes_on_the_results": {"notes": ["The free electrons' plasma energy is 2.69 eV (1.2 across c and 4.4 along c). The plasmon is given for light polarised along c, where the crystal conducts best. That polarisation's ε₁ first rises through zero at 2.10 eV, but with an ε₂ of 11 that is too damped to count as a plasmon. The lowest zero that is sharp, or has little loss, is the plasmon at 13.85 eV.", "Up to 8 eV, the mean ε₂ of the transitions between bands has a local peak of 7.2 at 5.5 eV. For light polarised along c, the ε₂ of the transitions between bands is already over 1 at 0.3 eV, the lowest energy that is looked at, so no onset is given. A clear window, in which it stays under 1 just above the plasmon, is looked for only where the plasmon lies under 5 eV.", "At 633 nm, by axis, ε is 0.24 + 12i across c and −0.72 + 12i along c.", "Between 0.5 and 5 eV, a small sphere of it in water absorbs with its most prominent peak at 4.72 eV, where its cross-section for each volume is 79 μm² per μm³ and ε is −1.9 + 5.3i for the polarisation that absorbs most. The sphere's plasmon needs ε₁ near −3.5 and a small ε₂.", "From 0.3 eV, the lowest energy that is looked at, to 1.15 eV, ε₁ is negative for one polarisation and positive for another, and that is the widest of several such stretches. But to count as hyperbolic it has to be larger in size than ε₂ in both, and no such range is 0.05 eV wide. Within that stretch it comes nearest at 0.64 eV, where ε is 20 + 36i across c and −25 + 28i along c.", "These are the figures of the magnetic order that is given, and can change much with that order. The plasma energy and colour can be far off if the moments are false. Its free electrons move almost only along one direction. Such a metal often opens a gap by a Peierls distortion, which needs a larger cell or less symmetry than the relaxation allows."]}, "run_times": {"this_property": ["r²SCAN single point with independent-particle optics (9 atoms, 686 k-points, 146 bands, k·p interpolation between the k-points, spin-polarised): 70 s on 16 vCPUs (Intel Xeon)."]}}